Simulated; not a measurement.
{"material": "amorphous As₂₆Se₇₄", "nominal_atomic_percent": {"As": 26.0, "Se": 74.0}, "how_its_cells_were_made": "A learned potential (a NEP) cooled 6 melts of about 100 atoms (starting temperature 1200 K) at 0.7 K/ps, under 0.3 GPa, and another, PET-MAD, annealed them. VASP, in r²SCAN+rVV10 without spin, then relaxed each glass's atoms and volume at 0 K. The melts were cooled under a load, which was chosen to bring six trial glasses near their measured densities. So fast a quench leaves more disorder than a real glass has, and the composition may really crystallise or unmix.", "cells": 6, "density": {"method": "The volume that VASP's r²SCAN+rVV10 gave after the learned potential's quench.", "known_error": "It was about 4% under the measured density in 32 chalcogenide glasses and films.", "g_per_cm3": 4.36}, "thermal_conductivity": {"method": "Calculated by the harmonic theory of Allen and Feldman, in r²SCAN+rVV10 without spin, by our plane-wave PAW DFT code. That relaxed each cell's atoms again at its volume, to 0.003 eV/Å, and found its force constants by perturbation theory, at 300 eV and Γ. They were interpolated to 4×4×4 wavevectors, with the long-ranged forces of the Born charges. A mode's diffusivity sums its couplings to the others by the heat flux, and we gave that sum's delta function a Gaussian's standard deviation of 0.35 to 0.37 meV, which is four spacings of the lower half of the modes. The modes have Bose–Einstein statistics, and the structure is frozen at every temperature. Anharmonicity, the long free paths of sound waves, any electrons' heat and a film's interfaces are left out.", "known_error": "It usually reads low, and it failed its check on changes. For about 35 chalcogenide glasses and films at room temperature, it gave a median of about 0.75 of the measured value, and 0.6 to 1.15 for eight in ten. Most bulk selenides read about 0.7, as did Ge₂Sb₂Te₅, the best-measured film, while one laboratory's films and two Te-rich glasses mostly read high. It followed the changes among bulk Ge–Ga–Se glasses, but among like tellurides it did worse than assuming none. Other temperatures are unchecked, and many such glasses soften or crystallise below 600 K.", "numerical_tests": "In tests on about ten chalcogenide cells, another k-point moved the value at 300 K by up to 4%, and the recommended 500 eV by about 1% at most. Leaving out the Born charges' forces lowered it by 2 to 6%. VASP's force constants, with our own sum, gave 7% more in one cell. Twice the atoms moved GeSe₂'s by −1 ± 3%.", "cautions": ["Some of these results are doubtful; see the notes after them."], "at_300_k_w_per_m_k": 0.145, "its_standard_error_over_the_cells": 0.002, "by_cell_at_300_k_w_per_m_k": {"1": 0.134, "2": 0.151, "3": 0.144, "4": 0.149, "5": 0.142, "6": 0.148}, "thermal_diffusivity_at_300_k_mm2_per_s": 0.109, "by_temperature_w_per_m_k": {"100 K": 0.131, "150 K": 0.139, "200 K": 0.142, "250 K": 0.144, "300 K": 0.145, "400 K": 0.146, "500 K": 0.146, "600 K": 0.146}, "notes_on_the_results": {"cautions": ["In cells 2, 3 and 6, some interpolated modes away from Γ are imaginary, and are left out."]}}, "minimum_thermal_conductivity": {"method": "Cahill and Pohl's formula, for comparison, with the speeds of sound from Voigt's averages of VASP's r²SCAN+rVV10 elastic constants. For those a learned potential proposed how the ions follow a strain.", "known_error": "It reads high. For about 35 chalcogenides, the value at 300 K was a median 1.3 times the measured one, and 1.1 to 2.1 for eight in ten. Such cells' Young's moduli average about 14% under the measured ones, so the speeds are probably a little low.", "longitudinal_and_transverse_speeds_km_per_s": [2.06, 1.08], "at_300_k_w_per_m_k": 0.24, "at_high_temperature_w_per_m_k": 0.25}, "thermodynamics": {"method": "Our harmonic sums over the same r²SCAN+rVV10 modes of our DFT code, at constant volume.", "known_error": "They weren't checked against measurements. They leave out anharmonicity, expansion, the glass transition and the configurational entropy.", "heat_capacity_j_per_g_k": {"100 K": 0.228, "150 K": 0.268, "200 K": 0.288, "250 K": 0.299, "300 K": 0.305, "400 K": 0.311, "500 K": 0.314, "600 K": 0.316}, "vibrational_entropy_at_300_k_j_per_k_and_mole_of_atoms": 43.1, "zero_point_energy_mev_per_atom": 25.3}, "vibrations": {"method": "Our sums over the same harmonic r²SCAN+rVV10 modes and Allen–Feldman diffusivities of our DFT code, with the cells pooled. A participation ratio is 1 where all atoms share a mode's energy equally.", "known_error": "They weren't checked against measurements. In four cells of various glasses, VASP's wavenumbers agreed within about 5 cm⁻¹ (root mean square). So small a cell describes the lowest band poorly, and overstates a localised mode's participation ratio.", "columns": ["per cent of the modes", "their mean diffusivity in mm²/s", "per cent of the conductivity at 300 K", "their mean participation ratio at Γ", "per cent of the infrared intensity at Γ, by the Born charges of every cell"], "by_wavenumber_per_cm": {"0 to 20": [3.7, 0.386, 13.8, 0.45, 0.2], "20 to 40": [10.3, 0.254, 25.3, 0.5, 1.0], "40 to 60": [11.7, 0.188, 21.1, 0.48, 2.1], "60 to 80": [10.7, 0.136, 13.9, 0.44, 3.1], "80 to 100": [9.6, 0.098, 8.9, 0.4, 3.8], "100 to 120": [8.5, 0.075, 6.0, 0.35, 2.8], "120 to 140": [6.0, 0.035, 1.9, 0.21, 2.6], "140 to 160": [2.0, 0.01, 0.2, 0.09, 1.3], "160 to 180": [0.3, 0.001, 0.0, 0.05, 0.7], "180 to 200": [1.5, 0.015, 0.2, 0.07, 10.3], "200 to 220": [6.0, 0.029, 1.5, 0.15, 28.5], "220 to 240": [9.6, 0.037, 3.1, 0.23, 22.1], "240 to 260": [9.9, 0.027, 2.3, 0.2, 12.2], "260 to 280": [8.7, 0.022, 1.6, 0.16, 7.3], "280 to 300": [1.3, 0.007, 0.1, 0.07, 1.7], "300 to 320": [0.1, 0.001, 0.0, 0.02, 0.5]}}, "dielectric_response": {"method": "Perturbation theory in r²SCAN+rVV10 by our DFT code, on one shifted k-point, with the ions' part from the harmonic modes at Γ. One soft mode can dominate that part in a cell, so these are medians over every cell.", "known_error": "These weren't checked against measurements, and defect levels in a quenched cell's gap can inflate them. In 99 chalcogenide cells the electronic constant was a median 6% above that of a method in VASP, and the static one 9%. In cell 4, the program warned that the k-points may be too few for this response.", "electronic_dielectric_constant": 8.12, "static_dielectric_constant": 10.7, "mean_born_charges_e": {"As": 1.71, "Se": -0.6}}, "run_times": ["r²SCAN+rVV10 relaxation, perturbation theory with a field and Allen–Feldman sums in our DFT code, 6 runs (100 atoms): 1,056 to 1,225 s each on 16 vCPUs (AMD EPYC)."]}